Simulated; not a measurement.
{"formula": "SrFeOSe", "space_group": "Cmc2_1", "property": "refractive index and optical absorption", "method": {"name": "r²SCAN by independent particles, moved to HSE06's gap, without excitons, local fields, phonons or spin–orbit coupling", "program": "dft", "known_error": "We have no test on magnets, and in our tests on 54 other crystals with direct gaps over 1.2 eV, it missed the refractive index measured below the gap by 3% on average."}, "notes": ["The onsets share the error of HSE06's gap. In our tests on 44 magnetic insulators of 3d metals, HSE06 missed the measured gap, mostly an edge of absorption, by 0.7 eV on average, and was usually too wide.", "The remaining notes are on the crystal's structure and ground state.", "r²SCAN can choose the wrong magnetic order, or give one to a crystal that really has none.", "r²SCAN puts the magnetic metals Cr, Fe and Co too low in energy beside many of their compounds, so this crystal's energy above the hull may be too high."], "caution": "Some of these results are doubtful; see the notes after them.", "values": {"refractive_index_at_long_wavelengths": 2.17, "electronic_permittivity": 4.72, "refractive_index_at_589_nm": 2.29, "refractive_index_at_589_nm_by_polarisation": {"along a": 2.42, "along b": 2.19, "along c": 2.25}, "birefringence_at_long_wavelengths": 0.161, "birefringence_at_589_nm": 0.227, "abbe_number": 11, "onset_of_direct_absorption_at_1_per_μm_eV": 2.91, "onset_above_band_gap_eV": 0.17, "onset_of_direct_absorption_at_10_per_μm_eV": 2.97, "direct_absorption_at_589_nm_per_μm": 0, "efficiency_of_an_ideal_solar_cell_0.5_μm_thick_by_direct_absorption_percent": 5.5}, "structure": {"cell": {"a": 4.148, "b": 13.103, "c": 6.147}, "sites": [["Sr", "4a", 0, 0.1618, 0], ["Fe", "4a", 0, 0.4524, 0.1195], ["O", "4a", 0, 0.4353, 0.4264], ["Se", "4a", 0, 0.1514, 0.5003]], "relaxed_in": "r²SCAN", "starting_structure": "a calculated one from the Open Quantum Materials Database"}, "ground_state": {"method": "r²SCAN", "program": "dft", "energy_above_hull_meV_per_atom": 77, "magnetic_order": "antiferromagnetic"}, "notes_on_the_results": {"notes": ["Every transition is moved up by 1.46 eV, which makes the least direct gap 2.82 eV, as in HSE06. The band gap in HSE06 is 2.73 eV, and without phonons nothing is absorbed between the two.", "The transition across r²SCAN's least direct gap, at Γ, is weak: its Kane energy 2|p|²/m is 0.03 eV, as a mean over polarisations (0.00 along a, 0.02 along b and 0.06 along c). The first transition at that point whose mean Kane energy is 1 eV or more lies 1.57 eV higher.", "The polarisations' onsets lie close together: their spread, from where one reaches 1 per μm to where all do, is 0.01 eV.", "Up to 10 eV, the mean ε₂, smoothed by 0.1 eV, has 5 peaks, of which the lowest in energy and the most prominent are 2.0 at 3.1 eV, 1.6 at 3.6 eV, 5.7 at 6.0 eV and 5.4 at 8.2 eV.", "Sunlight (AM1.5G) offers 3.7 mA/cm² above the band gap of 2.73 eV, of which a film 500 nm thick on a mirror, with no reflection at its front, absorbs 2.5 by direct transitions. With only the radiative loss of a perfect absorber with that gap, a film's efficiency would be 5.5%. That is as uncertain as the absorption near the edge.", "The shift exceeds the gap that it corrects, so the strength of the absorption near the edge is uncertain. Where that absorption is strong, the index is uncertain too, even at long wavelengths. In a magnet one shift for all transitions is crude, and those within an ion's own shell, which colour many such crystals, are missing.", "The remaining notes are on the crystal's structure and ground state.", "Without a U, the gap in r²SCAN of a compound with moments on an open d shell can be several times too narrow."]}, "run_times": {"this_property": ["HSE06 single point with band energies (8 atoms, 48 k-points, bands at 5 k-points, spin-polarised): 37 s on 16 vCPUs (AMD EPYC).", "r²SCAN single point with independent-particle optics (8 atoms, 216 k-points, 108-point k-mesh for the optics, 101 bands, k·p interpolation between the k-points, spin-polarised): 2.6 min on 4 vCPUs (AMD EPYC).", "r²SCAN single point with independent-particle optics (8 atoms, 216 k-points, 1 k-point for the optics, 32 empty bands, spin-polarised): 1.9 min on 4 vCPUs (AMD EPYC).", "Together these used 28 vCPU-minutes."]}}